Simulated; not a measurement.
{"molecule": "NHSiMe3", "what": "The cross section and rate for the ionisation of trimethylsilylaminyl radical by electrons, with its polarisability, in the gas", "formula": "C3H10NSi", "smiles": "C[Si](C)(C)[NH]", "about": "Each species is calculated as one molecule in vacuum, in its lowest form found. Molecules are chosen to fill series, and some have never been made.", "method": {"structure": "The lowest form found of the neutral, a doublet, from starts that the learned potential OrbMol-v2 proposed. It was relaxed in ωB97X-D3(BJ), in PySCF.", "cross_section": "The binary-encounter-Bethe (BEB) model of Kim and Rudd (Phys. Rev. A 50, 3954), a formula with no fitted constant, on the binding and kinetic energies of Hartree–Fock orbitals from PySCF 2.15.1. Those are in def2-TZVP. The level with the largest share (98%) of the orbital that ωB97X-D3(BJ)'s ion lacks is moved to ωB97M-V's vertical ionisation energy, as is any that lies above that, and the others keep Hartree–Fock's energies, which are often too deep. The rates depend strongly on those levels, so they're rougher than the peak. It's the total over all the ions that a collision gives, but leaves out excitation followed by autoionisation. Orbitals of like energies are listed together. Atoms beyond Ne have that basis uncontracted, and SBKJC core potentials, after Huo and Kim (Chem. Phys. Lett. 319, 576). Ionisation from those cores is left out.", "on_G₀W₀'s_levels": "The same sum, on ωB97X-D3(BJ)'s orbitals in that basis, with their binding energies from PySCF's G₀W₀ (density-fitted, by analytic continuation), and with no level moved. Each estimates a band of the photoelectron spectrum, without spin–orbit coupling, though beyond about 20 eV a real band often breaks up into satellites. Levels that DFT puts deeper than 40 eV only keep DFT's energies, and are marked so. A level's make-up is Löwdin's, in the free atoms' orbitals. Each spin has levels of its own, which only roughly stand for the ion's multiplets.", "dipole_and_polarisability": "ωB97M-V without its VV10 term, in PySCF, with all electrons in x2c-TZVPPall and diffuse functions. The polarisability is the electronic part alone, from the dipole in small static fields."}, "checks_against_measurements": ["On 13 measured peak cross sections of main-group molecules (etchants, CO2 and halides of Si, Ga, Ge and Sn), BEB on Hartree–Fock's levels is off by a mean of 1.54 Å² (20.6%), and it misses the limits that were set beforehand (20% in values, 50% in their differences, and 85% of those with the right sign). Its mean signed error is -9.8%, and its largest is 3.71 Å². Its differences between related molecules are 38% off, and 10 of the 11 that are clearly not zero have the right sign. On those 13, BEB on G₀W₀'s levels is off by 22.7%, and misses the limits too. On 7 more (alcohols, oxides of nitrogen and C2H2), which are too few to judge, the two are off by 12.5% and 20.6%, or 16.1% and 19.5% with a rough value for SiMe4.", "The rates, and the cross sections away from the peak, aren't checked.", "On 240 measured photoelectron bands up to 20 eV, of 50 small closed-shell molecules with no metal (matched in order), G₀W₀ is off by a mean of 0.24 eV (1.6%) and at most 1.0 eV, which passes the limit of 3% that was set beforehand. On 58 measured first bands of closed shells, many with heavy atoms, G₀W₀ is off by a mean of 0.15 eV (1.3%) and at most 0.5 eV, which passes the limit of 3% that was set beforehand. Radicals' aren't checked.", "On 16 measured polarisabilities (of hydrides, halides, three metallocenes and OsO4), ωB97M-V is off by a mean of 0.31 Å³ (3.6%), which passes the limit of 6% that was set beforehand, as do its trends. It had no case like this one, so this counts as unchecked."], "vertical_ionisation_energy_eV": {"ωB97M-V": 9.66, "PBE0-D3(BJ)": 9.41, "r²SCAN-D4": 9.25, "B2GP-PLYP-D3(BJ)": 9.68, "CCSD(T)": 9.74}, "Hartree–Fock_orbitals_[binding_eV,kinetic_eV,electrons]": [[10.9, 39.0, 1, "moved to the ionisation energy"], [11.5, 33.9, 2], [12.0, 29.4, 2], [12.5, 36.0, 1], [13.7, 38.8, 1], [14.0, 33.0, 1], [14.4, 26.6, 2], [14.4, 29.9, 1], [14.9, 26.5, 4], [15.4, 24.4, 4], [15.8, 24.7, 2], [17.7, 26.8, 2], [25.1, 33.0, 4], [25.9, 34.6, 1], [26.2, 30.2, 1], [27.8, 41.2, 1], [30.8, 50.6, 1], [304.8, 435.9, 6], [423.1, 602.1, 2]], "BEB_cross_section_Å²": {"10 eV": 0.0206, "12 eV": 0.2, "15 eV": 1.15, "20 eV": 4.33, "30 eV": 8.93, "50 eV": 12.8, "70 eV": 13.6, "100 eV": 13.2, "200 eV": 10.4, "500 eV": 6.07, "1000 eV": 3.66}, "its_peak": {"eV": 74, "Å²": 13.6}, "BEB_rate_coefficient_for_Maxwellian_electrons_m³_per_s": {"kT = 2 eV": {"value": 1.9e-16, "with_the_methods'_highest_and_lowest_ionisation_energies": [1.9e-16, 2.1e-16]}, "kT = 3 eV": {"value": 1.9e-15, "with_the_methods'_highest_and_lowest_ionisation_energies": [1.9e-15, 2e-15]}, "kT = 5 eV": {"value": 1.5e-14, "with_the_methods'_highest_and_lowest_ionisation_energies": [1.5e-14, 1.5e-14]}, "kT = 10 eV": {"value": 8.7e-14, "with_the_methods'_highest_and_lowest_ionisation_energies": [8.6e-14, 8.8e-14]}}, "on_G₀W₀'s_levels": {"G₀W₀_levels_[binding_eV,kinetic_eV,electrons,make-up]": [[10.0, 41.1, 1, "67% N 2p"], [10.6, 39.8, 2, "50% N 2p, 36% C 2p"], [11.3, 29.6, 2, "62% C 2p"], [11.5, 32.5, 1, "47% C 2p, 26% N 2p"], [12.2, 35.1, 1, "44% N 2p, 33% C 2p"], [13.2, 34.3, 1, "34% C 2p, 28% N 2p"], [13.6, 32.5, 1, "42% C 2p, 28% H 1s"], [13.7, 27.3, 2, "58% C 2p, 39% H 1s"], [14.1, 26.7, 4, "56% C 2p, 34% H 1s"], [14.6, 24.3, 4, "58% C 2p, 32% H 1s"], [14.9, 24.6, 2, "52% C 2p, 27% H 1s"], [16.3, 25.8, 1, "32% C 2p, 29% N 2p"], [16.6, 27.2, 1, "34% N 2p, 28% C 2p"], [22.2, 33.8, 4, "52% C 2s, 37% H 1s"], [23.0, 32.9, 2, "45% C 2s, 33% H 1s"], [24.8, 43.3, 1, "52% N 2s"], [26.2, 49.1, 1, "63% N 2s"], [278.9, 435.5, 6, "99% C 1s", "DFT's"], [392.0, 601.5, 2, "100% N 1s", "DFT's"]], "BEB_cross_section_Å²": {"12 eV": 0.361, "15 eV": 1.76, "20 eV": 5.42, "30 eV": 10.5, "50 eV": 14.5, "70 eV": 15.2, "100 eV": 14.7, "200 eV": 11.4, "500 eV": 6.61, "1000 eV": 3.98}, "its_peak": {"eV": 71, "Å²": 15.2}, "BEB_rate_coefficient_for_Maxwellian_electrons_m³_per_s": {"kT = 2 eV": 2.7e-16, "kT = 3 eV": 2.6e-15, "kT = 5 eV": 1.9e-14, "kT = 10 eV": 1e-13}, "agreement": "Its first level, at 10.01 eV, is 4% above ωB97M-V's vertical ionisation energy. Its peak is 12% above that on Hartree–Fock's levels, and its rate at kT = 3 eV is 34% above theirs."}, "in_ωB97M-V": {"dipole_moment_D": 1.77, "mean_polarisability_Å³": 10.8}, "atoms_in_ωB97X-D3(BJ)_Å": "C 0.000 0.000 0.000; Si -1.774 -0.250 0.549; C -2.405 -1.916 -0.031; C -2.854 1.121 -0.105; N -1.869 -0.212 2.314; H 0.058 0.021 -1.101; H 0.652 -0.813 0.357; H 0.405 0.953 0.375; H -2.410 -1.956 -1.133; H -3.434 -2.096 0.317; H -1.770 -2.739 0.334; H -3.895 0.991 0.230; H -2.848 1.142 -1.207; H -2.504 2.101 0.256; H -1.231 -0.886 2.748", "run_times": ["ωB97X-D3(BJ) relaxations of a neutral species, with its vibrations, and its single points in four functionals and with spin–orbit coupling, and its ions at that structure, its Hartree–Fock orbitals and its dipole in small fields, in PySCF (15 atoms): 1,068 s on 4 vCPUs (AMD EPYC).", "ωB97X-D3(BJ) single points of a neutral and its cation, with the neutral's Hartree–Fock orbitals and G0W0 levels, in PySCF (15 atoms): 71 s on 4 vCPUs (AMD EPYC)."]}